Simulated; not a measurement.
{"formula": "Ba7TeSe5", "space_group": "Cmcm", "property": "surface energy and work function", "of": {"face": "(1 3 0)", "termination": "BaTe (out of BaTeSe2), with 2 Ba at 0.48 Å, 2 Se (out of BaTeSe2) at 0.83 Å and 2 Ba at 1.17 Å beneath it as cut"}, "method": {"name": "r²SCAN+rVV10 on a slab", "program": "dft", "known_error": "In our r²SCAN tests on four faces of Fe and Ni, work functions were 0.25 to 1.0 eV too low, and Fe's mean surface energy matched measurement; other magnets' are untested."}, "notes": ["The slab was started in the crystal's magnetic order, and no other was tried at the face.", "The surface stress is rough: in our test on one face of a metal, it went from 0.8 to 1.9 N/m with the mesh and the thickness.", "The cut isn't flat, but goes round some atoms.", "The cut breaks 6.9 Ba–Se (3.24 to 3.32 Å) and 2.1 Ba–Te (3.52 to 3.62 Å) bonds per nm², for the two new faces together.", "The slab is bare and stoichiometric. A learned potential (PET-OMat) chose its cut and starting positions, from which r²SCAN+rVV10 relaxed it, with its middle held. A reconstruction may have been missed, and no other thickness was tried.", "The values leave out spin–orbit coupling.", "The remaining notes are on the crystal's structure and ground state.", "r²SCAN+rVV10 can give a metal moments that are too large, or that the real one lacks, and can choose the wrong order."], "caution": "The crystal's structure or ground state is in some doubt; see the notes after the results.", "values": {"surface_energy_J_per_m2": 0.46, "work_function_eV": 1.98, "tensile_surface_stress_averaged_over_directions_N_per_m": 0.5, "outer_atoms_move_out_from_slab_middle_A": {"Ba": -0.03, "Te": -0.1}}, "structure": {"cell": {"a": 4.688, "b": 15.395, "c": 27.68}, "sites": [["Ba", "4c", 0, 0.4659, 0.25], ["Ba", "8f", 0, 0.0897, 0.6051], ["Ba", "8f", 0, 0.1771, 0.1753], ["Ba", "8f", 0, 0.3632, 0.5347], ["Te", "4c", 0, 0.7955, 0.25], ["Se", "4a", 0, 0, 0], ["Se", "8f", 0, 0.273, 0.0734], ["Se", "8f", 0, 0.456, 0.6424]], "relaxed_in": "r²SCAN+rVV10", "starting_structure": "a calculated one from the Alexandria database", "slab": {"atoms": 78, "thickness_A": 10.4, "surface_cell": {"a": 10.43, "b": 27.68, "gamma": 90.0}}}, "ground_state": {"method": "r²SCAN+rVV10", "program": "dft", "energy_above_hull_meV_per_atom": 38, "magnetic_order": "ferromagnetic", "kind_of_order_is_decided_in_this_method": false}, "notes_on_the_results": {"notes": ["The remaining notes are on the crystal's structure and ground state.", "The magnetic order is undecided, since a rougher run with opposed spins, which are slight within the atomic spheres, ended near or below parallel spins and wasn't followed up."]}, "run_times": {"this_property": ["The learned potential PET-OMat, first guess at the structure, which DFT may not use (26 atoms): 8 s on 4 vCPUs (Intel Xeon).", "The learned potential PET-OMat, screening and relaxations of candidate slabs, 3 runs (at most 96 atoms): from 63 s (1 face) to 5.3 min (13 faces) on 16 vCPUs, summing to 7.6 min.", "r²SCAN+rVV10 relaxation in a fixed cell, 4 runs (spin-polarised, cell with vacuum): from 2.6 min (26 atoms, 64 k-points, 5 steps) to 7.4 min (52 atoms, 24 k-points, 5 steps) on 16 vCPUs, summing to 21 min.", "r²SCAN+rVV10 relaxation in a fixed cell, 2 runs (spin-polarised, cell with vacuum): 9.4 min (78 atoms, 8 k-points, 5 steps) and 13 min (52 atoms, 16 k-points, 6 steps) on 32 vCPUs (Intel Xeon).", "r²SCAN+rVV10 single point, 10 runs (spin-polarised): from 83 s (26 atoms, 252 k-points) to 9.0 min (52 atoms, 24 k-points, cell with vacuum) on 16 vCPUs, summing to 45 min.", "Together these used 31 vCPU-hours.", "These runs were for 6 cuts of its faces together."]}}